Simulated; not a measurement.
{"material": "amorphous Hf₀.₅Ti₀.₅O₁.₄₅N₀.₃₆ on GaN", "family": "amorphous insulators on GaN and silicon carbide", "design": {"channel": "GaN", "host": "Hf", "guest": "Ti", "share": 0.5, "nitrogen": 0.2}, "what": "one periodic stack of amorphous Hf₀.₅Ti₀.₅O₁.₄₅N₀.₃₆ and GaN(0001), with two interfaces", "formula": "Ga120Hf20Ti20H18N136O65", "method": "Quenched from the melt with the learned potential PET-MAD, and partly relaxed in r²SCAN with the channel's inner planes held. The barriers use this stack's line-up, HSE06 edges for the channel, and dielectric-dependent PBE0 edges for the vibrating glass. The channel is two mirrored halves, whose backs are capped with hydrogen and face each other across a gap.", "check_against_measurements": {"summary": "Barriers for holes were compared with 18 photoemission values from three groups, mostly of simple oxides on GaN. A change of insulator within one group's values was 0.63 eV off, against 1.03 eV for predicting no change, but among the metal oxides alone it was hardly better than predicting no change. Barriers for electrons failed the same check (1.6 eV off, no better than no change), and oxynitrides, the interface's own dipole and the other properties are unchecked.", "properties": {"barrier for holes": {"bar": "missed, with an error in a change of 0.63 eV, where 0.5 was allowed and predicting no change gives 1.03", "least_change_taken_as_resolved": "0.65 eV"}}, "failed": {"barrier for electrons": "an error in a change of 1.63 eV, against a bar of 0.50 and 1.60 for predicting no change"}}, "known_limit": "Against 12 measured cases on GaN and SiC, ten of this method's conduction edges were within about 0.8 eV, as often high as low. MgO's was about 3 eV too low, and that of an oxide of Al and Ti 1.5 eV too high. So a change in the barrier for electrons between insulators was no better than predicting none.", "caveats": ["By our own rule, a cell is partly crystallised if its cations' strongest Bragg peak is over half a perfect crystal's. Glassy ones have 0.15 to 0.4 of it, and some lie between.", "The hybrid's gaps of these glasses can miss those of real films by about 2 eV either way. Silica's is 9.9 eV against a measured 8.9 (Afanas'ev and Stesmans, 2000), and MgO's barriers on GaN are 2.3 eV for holes and 0.1 for electrons, against a measured 1.2 and 2.8 (Supardan and colleagues, 2019)."], "against_photoemission": "This very pair wasn't compared. In the check's HfO₂ on GaN, the barrier for holes is 0.31 eV above the median of 2 series of measurements (whose values span 1.3 eV). In the check's TiO₂ on GaN, the insulator's conduction edge over the channel's valence edge is 0.53 eV above one group's measured value, and the barrier for holes is 0.34 eV above one group's measured value. Nitrogen moves the valence edge, and this design may miss by another amount.", "quench_ps": 13.8, "partly_crystallised": false, "strongest_bragg_peak_of_the_cations": 0.24, "barriers_ev": {"electrons": 0.769, "holes": 0.084}, "r2scan_gap_at_one_k_point_ev": 0.058, "largest_force_left_ev_angstrom": 0.061, "structure_from_learned_potential": {"lattice_angstrom": [[9.567, 5.524, 0.0], [-9.567, 5.524, 0.0], [0.0, 0.0, 44.468]], "sites_fractional": [["Ga", 0.9953, 0.4882, 0.6307], ["Ga", 0.1588, 0.8257, 0.6287], ["Ga", 0.9995, 0.0032, 0.6303], ["Ga", 0.1664, 0.3291, 0.6304], ["Ga", 0.3331, 0.6616, 0.6305], ["Ga", 0.3316, 0.1608, 0.6307], ["Ga", 0.5001, 0.4938, 0.6309], ["Ga", 0.6652, 0.8229, 0.6302], ["Ga", 0.4964, 0.9919, 0.6288], ["Ga", 0.6666, 0.3305, 0.6314], ["Ga", 0.8311, 0.66, 0.6309], ["Ga", 0.822, 0.1541, 0.628], ["N", 0.1622, 0.6584, 0.6175], ["N", 0.3293, 0.9926, 0.6164], ["N", 0.1688, 0.1654, 0.6159], ["N", 0.3331, 0.494, 0.6165], ["N", 0.5002, 0.8276, 0.6161], ["N", 0.499, 0.3273, 0.617], ["N", 0.6649, 0.6586, 0.6163], ["N", 0.8287, 0.9912, 0.6158], ["N", 0.6599, 0.1626, 0.6161], ["N", 0.8331, 0.4947, 0.6164], ["N", 0.9949, 0.8322, 0.6168], ["N", 0.9959, 0.3223, 0.6167], ["Ga", 0.1662, 0.6652, 0.5725], ["Ga", 0.3329, 0.9996, 0.5721], ["Ga", 0.1672, 0.1668, 0.5721], ["Ga", 0.3337, 0.499, 0.5724], ["Ga", 0.5003, 0.8323, 0.5721], ["Ga", 0.5001, 0.3328, 0.5727], ["Ga", 0.6664, 0.6655, 0.5723], ["Ga", 0.8329, 0.9984, 0.5719], ["Ga", 0.6656, 0.1669, 0.5719], ["Ga", 0.8332, 0.4994, 0.5724], ["Ga", 0.9988, 0.8333, 0.5724], ["Ga", 0.0001, 0.3323, 0.5722], ["N", 0.0, 0.5, 0.5582], ["N", 0.1667, 0.8333, 0.5582], ["N", 0.0, 0.0, 0.5582], ["N", 0.1667, 0.3333, 0.5582], ["N", 0.3333, 0.6667, 0.5582], ["N", 0.3333, 0.1667, 0.5582], ["N", 0.5, 0.5, 0.5582], ["N", 0.6667, 0.8333, 0.5582], ["N", 0.5, 0.0, 0.5582], ["N", 0.6667, 0.3333, 0.5582], ["N", 0.8333, 0.6667, 0.5582], ["N", 0.8333, 0.1667, 0.5582], ["Ga", 0.0, 0.5, 0.5141], ["Ga", 0.1667, 0.8333, 0.5141], ["Ga", 0.0, 0.0, 0.5141], ["Ga", 0.1667, 0.3333, 0.5141], ["Ga", 0.3333, 0.6667, 0.5141], ["Ga", 0.3333, 0.1667, 0.5141], ["Ga", 0.5, 0.5, 0.5141], ["Ga", 0.6667, 0.8333, 0.5141], ["Ga", 0.5, 0.0, 0.5141], ["Ga", 0.6667, 0.3333, 0.5141], ["Ga", 0.8333, 0.6667, 0.5141], ["Ga", 0.8333, 0.1667, 0.5141], ["N", 0.1667, 0.6667, 0.4998], ["N", 0.3333, 1.0, 0.4998], ["N", 0.1667, 0.1667, 0.4998], ["N", 0.3333, 0.5, 0.4998], ["N", 0.5, 0.8333, 0.4998], ["N", 0.5, 0.3333, 0.4998], ["N", 0.6667, 0.6667, 0.4998], ["N", 0.8333, 1.0, 0.4998], ["N", 0.6667, 0.1667, 0.4998], ["N", 0.8333, 0.5, 0.4998], ["N", 0.0, 0.8333, 0.4998], ["N", 1.0, 0.3333, 0.4998], ["Ga", 0.1667, 0.6667, 0.4557], ["Ga", 0.3333, 1.0, 0.4557], ["Ga", 0.1667, 0.1667, 0.4557], ["Ga", 0.3333, 0.5, 0.4557], ["Ga", 0.5, 0.8333, 0.4557], ["Ga", 0.5, 0.3333, 0.4557], ["Ga", 0.6667, 0.6667, 0.4557], ["Ga", 0.8333, 1.0, 0.4557], ["Ga", 0.6667, 0.1667, 0.4557], ["Ga", 0.8333, 0.5, 0.4557], ["Ga", 0.0, 0.8333, 0.4557], ["Ga", 1.0, 0.3333, 0.4557], ["N", 0.0, 0.5, 0.4413], ["N", 0.1667, 0.8333, 0.4413], ["N", 0.0, 0.0, 0.4413], ["N", 0.1667, 0.3333, 0.4413], ["N", 0.3333, 0.6667, 0.4413], ["N", 0.3333, 0.1667, 0.4413], ["N", 0.5, 0.5, 0.4413], ["N", 0.6667, 0.8333, 0.4413], ["N", 0.5, 0.0, 0.4413], ["N", 0.6667, 0.3333, 0.4413], ["N", 0.8333, 0.6667, 0.4413], ["N", 0.8333, 0.1667, 0.4413], ["Ga", 0.0, 0.5, 0.3973], ["Ga", 0.1667, 0.8333, 0.3973], ["Ga", 0.0, 0.0, 0.3973], ["Ga", 0.1667, 0.3333, 0.3973], ["Ga", 0.3333, 0.6667, 0.3973], ["Ga", 0.3333, 0.1667, 0.3973], ["Ga", 0.5, 0.5, 0.3973], ["Ga", 0.6667, 0.8333, 0.3973], ["Ga", 0.5, 0.0, 0.3973], ["Ga", 0.6667, 0.3333, 0.3973], ["Ga", 0.8333, 0.6667, 0.3973], ["Ga", 0.8333, 0.1667, 0.3973], ["N", 0.1667, 0.6667, 0.3829], ["N", 0.3333, 1.0, 0.3829], ["N", 0.1667, 0.1667, 0.3829], ["N", 0.3333, 0.5, 0.3829], ["N", 0.5, 0.8333, 0.3829], ["N", 0.5, 0.3333, 0.3829], ["N", 0.6667, 0.6667, 0.3829], ["N", 0.8333, 1.0, 0.3829], ["N", 0.6667, 0.1667, 0.3829], ["N", 0.8333, 0.5, 0.3829], ["N", 0.0, 0.8333, 0.3829], ["N", 1.0, 0.3333, 0.3829], ["H", 0.3333, 1.0, 0.36], ["H", 0.1667, 0.1667, 0.36], ["H", 0.3333, 0.5, 0.36], ["H", 0.5, 0.8333, 0.36], ["H", 0.6667, 0.6667, 0.36], ["H", 0.6667, 0.1667, 0.36], ["H", 0.8333, 0.5, 0.36], ["H", 0.0, 0.8333, 0.36], ["H", 1.0, 0.3333, 0.36], ["Ga", 0.0031, 0.5077, 0.0027], ["Ga", 0.1659, 0.8389, 0.9996], ["Ga", 0.0002, 0.005, 0.0001], ["Ga", 0.1667, 0.3399, 0.9993], ["Ga", 0.3356, 0.6726, 0.9997], ["Ga", 0.3297, 0.1704, 0.9998], ["Ga", 0.4985, 0.5017, 0.0021], ["Ga", 0.6685, 0.8369, 0.9995], ["Ga", 0.5002, 0.0077, 0.9998], ["Ga", 0.6687, 0.3392, 0.0017], ["Ga", 0.8323, 0.6682, 0.0008], ["Ga", 0.8347, 0.1736, 0.0004], ["N", 0.171, 0.6756, 0.0146], ["N", 0.3313, 0.0039, 0.014], ["N", 0.1661, 0.1738, 0.0141], ["N", 0.3329, 0.5051, 0.0141], ["N", 0.5035, 0.8405, 0.0132], ["N", 0.4972, 0.335, 0.0149], ["N", 0.6666, 0.6693, 0.0144], ["N", 0.8328, 0.004, 0.0135], ["N", 0.6665, 0.1698, 0.0146], ["N", 0.8349, 0.505, 0.0154], ["N", 0.9988, 0.8356, 0.0139], ["N", 0.0029, 0.3398, 0.015], ["Ga", 0.1679, 0.6684, 0.0586], ["Ga", 0.3331, 0.0004, 0.0583], ["Ga", 0.167, 0.168, 0.0582], ["Ga", 0.3327, 0.5004, 0.0584], ["Ga", 0.5008, 0.8345, 0.0579], ["Ga", 0.4992, 0.333, 0.0587], ["Ga", 0.6669, 0.6672, 0.0587], ["Ga", 0.8333, 0.0005, 0.0581], ["Ga", 0.6666, 0.1666, 0.0585], ["Ga", 0.8334, 0.5006, 0.0591], ["Ga", 0.0002, 0.8336, 0.0583], ["Ga", 0.0008, 0.3339, 0.0587], ["N", 0.0, 0.5, 0.0728], ["N", 0.1667, 0.8333, 0.0728], ["N", 0.0, 0.0, 0.0728], ["N", 0.1667, 0.3333, 0.0728], ["N", 0.3333, 0.6667, 0.0728], ["N", 0.3333, 0.1667, 0.0728], ["N", 0.5, 0.5, 0.0728], ["N", 0.6667, 0.8333, 0.0728], ["N", 0.5, 0.0, 0.0728], ["N", 0.6667, 0.3333, 0.0728], ["N", 0.8333, 0.6667, 0.0728], ["N", 0.8333, 0.1667, 0.0728], ["Ga", 0.0, 0.5, 0.1168], ["Ga", 0.1667, 0.8333, 0.1168], ["Ga", 0.0, 0.0, 0.1168], ["Ga", 0.1667, 0.3333, 0.1168], ["Ga", 0.3333, 0.6667, 0.1168], ["Ga", 0.3333, 0.1667, 0.1168], ["Ga", 0.5, 0.5, 0.1168], ["Ga", 0.6667, 0.8333, 0.1168], ["Ga", 0.5, 0.0, 0.1168], ["Ga", 0.6667, 0.3333, 0.1168], ["Ga", 0.8333, 0.6667, 0.1168], ["Ga", 0.8333, 0.1667, 0.1168], ["N", 0.1667, 0.6667, 0.1312], ["N", 0.3333, 1.0, 0.1312], ["N", 0.1667, 0.1667, 0.1312], ["N", 0.3333, 0.5, 0.1312], ["N", 0.5, 0.8333, 0.1312], ["N", 0.5, 0.3333, 0.1312], ["N", 0.6667, 0.6667, 0.1312], ["N", 0.8333, 1.0, 0.1312], ["N", 0.6667, 0.1667, 0.1312], ["N", 0.8333, 0.5, 0.1312], ["N", 0.0, 0.8333, 0.1312], ["N", 1.0, 0.3333, 0.1312], ["Ga", 0.1667, 0.6667, 0.1752], ["Ga", 0.3333, 1.0, 0.1752], ["Ga", 0.1667, 0.1667, 0.1752], ["Ga", 0.3333, 0.5, 0.1752], ["Ga", 0.5, 0.8333, 0.1752], ["Ga", 0.5, 0.3333, 0.1752], ["Ga", 0.6667, 0.6667, 0.1752], ["Ga", 0.8333, 1.0, 0.1752], ["Ga", 0.6667, 0.1667, 0.1752], ["Ga", 0.8333, 0.5, 0.1752], ["Ga", 0.0, 0.8333, 0.1752], ["Ga", 1.0, 0.3333, 0.1752], ["N", 0.0, 0.5, 0.1896], ["N", 0.1667, 0.8333, 0.1896], ["N", 0.0, 0.0, 0.1896], ["N", 0.1667, 0.3333, 0.1896], ["N", 0.3333, 0.6667, 0.1896], ["N", 0.3333, 0.1667, 0.1896], ["N", 0.5, 0.5, 0.1896], ["N", 0.6667, 0.8333, 0.1896], ["N", 0.5, 0.0, 0.1896], ["N", 0.6667, 0.3333, 0.1896], ["N", 0.8333, 0.6667, 0.1896], ["N", 0.8333, 0.1667, 0.1896], ["Ga", 0.0, 0.5, 0.2336], ["Ga", 0.1667, 0.8333, 0.2336], ["Ga", 0.0, 0.0, 0.2336], ["Ga", 0.1667, 0.3333, 0.2336], ["Ga", 0.3333, 0.6667, 0.2336], ["Ga", 0.3333, 0.1667, 0.2336], ["Ga", 0.5, 0.5, 0.2336], ["Ga", 0.6667, 0.8333, 0.2336], ["Ga", 0.5, 0.0, 0.2336], ["Ga", 0.6667, 0.3333, 0.2336], ["Ga", 0.8333, 0.6667, 0.2336], ["Ga", 0.8333, 0.1667, 0.2336], ["N", 0.1667, 0.6667, 0.248], ["N", 0.3333, 1.0, 0.248], ["N", 0.1667, 0.1667, 0.248], ["N", 0.3333, 0.5, 0.248], ["N", 0.5, 0.8333, 0.248], ["N", 0.5, 0.3333, 0.248], ["N", 0.6667, 0.6667, 0.248], ["N", 0.8333, 1.0, 0.248], ["N", 0.6667, 0.1667, 0.248], ["N", 0.8333, 0.5, 0.248], ["N", 0.0, 0.8333, 0.248], ["N", 1.0, 0.3333, 0.248], ["H", 0.3333, 1.0, 0.271], ["H", 0.1667, 0.1667, 0.271], ["H", 0.3333, 0.5, 0.271], ["H", 0.5, 0.8333, 0.271], ["H", 0.6667, 0.6667, 0.271], ["H", 0.6667, 0.1667, 0.271], ["H", 0.8333, 0.5, 0.271], ["H", 0.0, 0.8333, 0.271], ["H", 1.0, 0.3333, 0.271], ["Hf", 0.3414, 0.4337, 0.9264], ["Ti", 0.0341, 0.495, 0.8118], ["N", 0.5323, 0.2866, 0.7941], ["N", 0.8305, 0.6478, 0.6738], ["Hf", 0.1448, 0.0252, 0.9284], ["Ti", 0.7304, 0.7622, 0.8111], ["O", 0.4752, 0.8777, 0.9005], ["N", 0.6644, 0.4837, 0.7285], ["O", 0.6311, 0.2079, 0.9017], ["Ti", 0.4599, 0.6959, 0.7573], ["N", 0.7732, 0.9429, 0.8138], ["Ti", 0.5294, 0.7626, 0.8761], ["O", 0.4941, 0.6233, 0.9068], ["N", 0.9733, 0.4344, 0.8512], ["N", 0.8605, 0.3215, 0.724], ["O", 0.1854, 0.2097, 0.7968], ["O", 0.0625, 0.419, 0.7727], ["O", 0.346, 0.6948, 0.9582], ["Ti", 0.6949, 0.4015, 0.8145], ["O", 0.3082, 0.8934, 0.8563], ["Hf", 0.8586, 0.6555, 0.7596], ["O", 0.8078, 0.0414, 0.7213], ["O", 0.1547, 0.6684, 0.829], ["O", 0.7092, 0.1761, 0.8507], ["O", 0.0174, 0.0631, 0.6705], ["N", 0.4006, 0.4899, 0.7826], ["O", 0.9962, 0.0356, 0.8973], ["O", 0.5084, 0.4863, 0.6739], ["O", 0.9066, 0.4723, 0.9092], ["Hf", 0.5141, 0.2104, 0.9364], ["O", 0.6635, 0.8065, 0.6728], ["O", 0.8338, 0.3679, 0.7973], ["O", 0.5224, 0.6372, 0.7221], ["N", 0.6013, 0.6624, 0.8449], ["Hf", 0.3231, 0.9704, 0.6935], ["O", 0.9604, 0.4291, 0.6718], ["N", 0.3621, 0.6608, 0.8535], ["O", 0.6788, 0.81, 0.9571], ["O", 0.6594, 0.3446, 0.9612], ["Ti", 0.8451, 0.4522, 0.7], ["O", 0.7335, 0.9074, 0.8782], ["O", 0.1116, 0.9886, 0.7178], ["Hf", 0.9486, 0.2417, 0.6946], ["O", 0.6042, 0.7509, 0.7803], ["O", 0.0236, 0.011, 0.9597], ["Ti", 0.6019, 0.517, 0.8736], ["O", 0.0174, 0.8296, 0.9067], ["O", 0.9606, 0.1451, 0.8408], ["O", 0.2603, 0.5637, 0.7322], ["O", 0.6534, 0.1077, 0.7712], ["Ti", 0.9896, 0.0267, 0.8115], ["Hf", 0.1595, 0.6603, 0.749], ["Hf", 0.5052, 0.049, 0.8725], ["O", 0.494, 0.3721, 0.9084], ["O", 0.2273, 0.2345, 0.9085], ["Hf", 0.3415, 0.5073, 0.6979], ["O", 0.3256, 0.1695, 0.9575], ["O", 0.907, 0.8496, 0.8432], ["O", 0.1153, 0.9656, 0.8057], ["O", 0.6713, 0.342, 0.6741], ["Ti", 0.757, 0.0305, 0.8464], ["N", 0.7074, 0.5572, 0.7922], ["O", 0.8581, 0.2125, 0.9603], ["Hf", 0.9894, 0.3592, 0.936], ["O", 0.3329, 0.7352, 0.7794], ["N", 0.4349, 0.2142, 0.7707], ["Ti", 0.204, 0.3721, 0.7845], ["O", 0.0146, 0.5305, 0.9609], ["O", 0.0152, 0.6347, 0.7802], ["O", 0.0672, 0.2002, 0.7243], ["O", 0.5151, 0.8756, 0.7335], ["O", 0.1993, 0.1475, 0.8532], ["N", 0.4113, 0.4061, 0.856], ["Ti", 0.3461, 0.8186, 0.8264], ["Hf", 0.3044, 0.1191, 0.812], ["O", 0.4973, 0.5145, 0.9591], ["Ti", 0.6594, 0.6617, 0.9398], ["Hf", 0.9821, 0.6586, 0.9317], ["Ti", 0.8055, 0.3458, 0.8758], ["O", 0.2668, 0.8604, 0.7333], ["O", 0.4792, 0.9617, 0.6715], ["Hf", 0.4601, 0.0119, 0.7592], ["O", 0.8928, 0.8453, 0.778], ["N", 0.9821, 0.6304, 0.7213], ["Hf", 0.6329, 0.9402, 0.6957], ["O", 0.8206, 0.6568, 0.9573], ["O", 0.4426, 0.1669, 0.849], ["Ti", 0.5318, 0.4283, 0.768], ["O", 0.1735, 0.372, 0.9562], ["O", 0.3702, 0.975, 0.8001], ["N", 0.8379, 0.7815, 0.7226], ["O", 0.3416, 0.3255, 0.7174], ["Ti", 0.1747, 0.1579, 0.6954], ["O", 0.348, 0.068, 0.9041], ["O", 0.7797, 0.1185, 0.6694], ["Ti", 0.6829, 0.639, 0.7014], ["Hf", 0.9412, 0.9895, 0.7412], ["Ti", 0.3565, 0.2287, 0.8761], ["Hf", 0.505, 0.3071, 0.7015], ["Ti", 0.9819, 0.7722, 0.6974], ["O", 0.1819, 0.439, 0.898], ["Hf", 0.072, 0.2271, 0.8785], ["O", 0.1466, 0.8315, 0.6711], ["O", 0.4766, 0.0195, 0.9574], ["O", 0.48, 0.1231, 0.7194], ["Ti", 0.4092, 0.5355, 0.8305], ["O", 0.1692, 0.6971, 0.9079], ["O", 0.1653, 0.336, 0.6742], ["Hf", 0.8513, 0.2371, 0.7661], ["O", 0.1906, 0.4419, 0.821], ["O", 0.9414, 0.1141, 0.7761], ["N", 0.3292, 0.1493, 0.6742], ["O", 0.7457, 0.6738, 0.9007], ["Hf", 0.3398, 0.836, 0.9349], ["O", 0.1624, 0.8399, 0.9553], ["O", 0.9155, 0.2418, 0.8972], ["N", 0.7073, 0.4409, 0.8578], ["Hf", 0.1616, 0.5863, 0.8719], ["O", 0.5451, 0.9181, 0.8436], ["O", 0.3425, 0.6445, 0.6708], ["Ti", 0.8823, 0.854, 0.8826]]}, "structure_after_r2scan": {"lattice_angstrom": [[9.567, 5.524, 0.0], [-9.567, 5.524, 0.0], [0.0, 0.0, 44.468]], "sites_fractional": [["Ga", 0.9957, 0.4899, 0.6314], ["Ga", 0.1611, 0.8279, 0.629], ["Ga", 0.0004, 0.005, 0.6307], ["Ga", 0.1677, 0.3314, 0.6302], ["Ga", 0.3341, 0.6634, 0.6309], ["Ga", 0.3333, 0.1629, 0.6308], ["Ga", 0.5014, 0.4959, 0.6312], ["Ga", 0.6659, 0.8254, 0.6309], ["Ga", 0.4963, 0.9939, 0.63], ["Ga", 0.6677, 0.3322, 0.6316], ["Ga", 0.8322, 0.6609, 0.6312], ["Ga", 0.8228, 0.1562, 0.6281], ["N", 0.1629, 0.6596, 0.6175], ["N", 0.3306, 0.9944, 0.6162], ["N", 0.1697, 0.167, 0.6158], ["N", 0.3347, 0.4964, 0.6163], ["N", 0.5011, 0.8302, 0.6164], ["N", 0.5006, 0.33, 0.6167], ["N", 0.6662, 0.6612, 0.6165], ["N", 0.8296, 0.993, 0.6158], ["N", 0.6597, 0.1634, 0.616], ["N", 0.834, 0.4958, 0.6162], ["N", 0.9964, 0.8336, 0.6168], ["N", 0.9966, 0.3242, 0.6166], ["Ga", 0.1661, 0.6653, 0.5729], ["Ga", 0.3333, 0.9999, 0.5723], ["Ga", 0.1674, 0.167, 0.5723], ["Ga", 0.3339, 0.4994, 0.5726], ["Ga", 0.5005, 0.833, 0.5725], ["Ga", 0.5002, 0.3332, 0.5728], ["Ga", 0.6666, 0.6659, 0.5726], ["Ga", 0.8329, 0.9985, 0.5722], ["Ga", 0.6652, 0.1668, 0.5722], ["Ga", 0.8334, 0.4995, 0.5726], ["Ga", 0.9989, 0.8336, 0.5727], ["Ga", 0.0001, 0.3325, 0.5724], ["N", 0.0, 0.5, 0.5582], ["N", 0.1667, 0.8333, 0.5582], ["N", 0.0, 0.0, 0.5582], ["N", 0.1667, 0.3333, 0.5582], ["N", 0.3333, 0.6667, 0.5582], ["N", 0.3333, 0.1667, 0.5582], ["N", 0.5, 0.5, 0.5582], ["N", 0.6667, 0.8333, 0.5582], ["N", 0.5, 0.0, 0.5582], ["N", 0.6667, 0.3333, 0.5582], ["N", 0.8333, 0.6667, 0.5582], ["N", 0.8333, 0.1667, 0.5582], ["Ga", 0.0, 0.5, 0.5141], ["Ga", 0.1667, 0.8333, 0.5141], ["Ga", 0.0, 0.0, 0.5141], ["Ga", 0.1667, 0.3333, 0.5141], ["Ga", 0.3333, 0.6667, 0.5141], ["Ga", 0.3333, 0.1667, 0.5141], ["Ga", 0.5, 0.5, 0.5141], ["Ga", 0.6667, 0.8333, 0.5141], ["Ga", 0.5, 0.0, 0.5141], ["Ga", 0.6667, 0.3333, 0.5141], ["Ga", 0.8333, 0.6667, 0.5141], ["Ga", 0.8333, 0.1667, 0.5141], ["N", 0.1667, 0.6667, 0.4998], ["N", 0.3333, 1.0, 0.4998], ["N", 0.1667, 0.1667, 0.4998], ["N", 0.3333, 0.5, 0.4998], ["N", 0.5, 0.8333, 0.4998], ["N", 0.5, 0.3333, 0.4998], ["N", 0.6667, 0.6667, 0.4998], ["N", 0.8333, 1.0, 0.4998], ["N", 0.6667, 0.1667, 0.4998], ["N", 0.8333, 0.5, 0.4998], ["N", 0.0, 0.8333, 0.4998], ["N", 1.0, 0.3333, 0.4998], ["Ga", 0.1667, 0.6667, 0.4557], ["Ga", 0.3333, 1.0, 0.4557], ["Ga", 0.1667, 0.1667, 0.4557], ["Ga", 0.3333, 0.5, 0.4557], ["Ga", 0.5, 0.8333, 0.4557], ["Ga", 0.5, 0.3333, 0.4557], ["Ga", 0.6667, 0.6667, 0.4557], ["Ga", 0.8333, 1.0, 0.4557], ["Ga", 0.6667, 0.1667, 0.4557], ["Ga", 0.8333, 0.5, 0.4557], ["Ga", 0.0, 0.8333, 0.4557], ["Ga", 1.0, 0.3333, 0.4557], ["N", 0.0, 0.5, 0.4413], ["N", 0.1667, 0.8333, 0.4413], ["N", 0.0, 0.0, 0.4413], ["N", 0.1667, 0.3333, 0.4413], ["N", 0.3333, 0.6667, 0.4413], ["N", 0.3333, 0.1667, 0.4413], ["N", 0.5, 0.5, 0.4413], ["N", 0.6667, 0.8333, 0.4413], ["N", 0.5, 0.0, 0.4413], ["N", 0.6667, 0.3333, 0.4413], ["N", 0.8333, 0.6667, 0.4413], ["N", 0.8333, 0.1667, 0.4413], ["Ga", 0.0, 0.5, 0.3973], ["Ga", 0.1667, 0.8333, 0.3973], ["Ga", 0.0, 0.0, 0.3973], ["Ga", 0.1667, 0.3333, 0.3973], ["Ga", 0.3333, 0.6667, 0.3973], ["Ga", 0.3333, 0.1667, 0.3973], ["Ga", 0.5, 0.5, 0.3973], ["Ga", 0.6667, 0.8333, 0.3973], ["Ga", 0.5, 0.0, 0.3973], ["Ga", 0.6667, 0.3333, 0.3973], ["Ga", 0.8333, 0.6667, 0.3973], ["Ga", 0.8333, 0.1667, 0.3973], ["N", 0.1667, 0.6667, 0.3829], ["N", 0.3333, 1.0, 0.3829], ["N", 0.1667, 0.1667, 0.3829], ["N", 0.3333, 0.5, 0.3829], ["N", 0.5, 0.8333, 0.3829], ["N", 0.5, 0.3333, 0.3829], ["N", 0.6667, 0.6667, 0.3829], ["N", 0.8333, 1.0, 0.3829], ["N", 0.6667, 0.1667, 0.3829], ["N", 0.8333, 0.5, 0.3829], ["N", 0.0, 0.8333, 0.3829], ["N", 1.0, 0.3333, 0.3829], ["H", 0.3333, 1.0, 0.36], ["H", 0.1667, 0.1667, 0.36], ["H", 0.3333, 0.5, 0.36], ["H", 0.5, 0.8333, 0.36], ["H", 0.6667, 0.6667, 0.36], ["H", 0.6667, 0.1667, 0.36], ["H", 0.8333, 0.5, 0.36], ["H", 0.0, 0.8333, 0.36], ["H", 1.0, 0.3333, 0.36], ["Ga", 0.0041, 0.5067, 0.0025], ["Ga", 0.1669, 0.8382, 0.9992], ["Ga", 0.0019, 0.0047, 0.9993], ["Ga", 0.1685, 0.34, 0.9992], ["Ga", 0.3365, 0.6735, 0.9995], ["Ga", 0.3313, 0.1699, 0.9996], ["Ga", 0.4991, 0.5011, 0.0023], ["Ga", 0.6697, 0.8365, 0.9996], ["Ga", 0.5013, 0.0065, 0.9999], ["Ga", 0.6699, 0.3385, 0.002], ["Ga", 0.8339, 0.6679, 0.0013], ["Ga", 0.836, 0.1732, 0.0005], ["N", 0.1715, 0.675, 0.0148], ["N", 0.3323, 0.0034, 0.0143], ["N", 0.1674, 0.1735, 0.0141], ["N", 0.334, 0.5059, 0.0143], ["N", 0.5051, 0.8402, 0.0137], ["N", 0.4986, 0.3348, 0.0151], ["N", 0.6675, 0.6688, 0.0149], ["N", 0.8348, 0.0037, 0.0136], ["N", 0.6679, 0.1692, 0.0149], ["N", 0.8363, 0.5043, 0.0157], ["N", 0.0005, 0.8362, 0.0141], ["N", 0.0046, 0.3396, 0.0152], ["Ga", 0.1679, 0.6685, 0.0584], ["Ga", 0.3329, 0.0003, 0.0581], ["Ga", 0.167, 0.1679, 0.058], ["Ga", 0.3326, 0.5006, 0.0583], ["Ga", 0.5009, 0.8345, 0.0579], ["Ga", 0.4992, 0.3328, 0.0587], ["Ga", 0.667, 0.6672, 0.0587], ["Ga", 0.8337, 0.0004, 0.0578], ["Ga", 0.6667, 0.1664, 0.0585], ["Ga", 0.8337, 0.5006, 0.0591], ["Ga", 0.0006, 0.8339, 0.0581], ["Ga", 0.0011, 0.334, 0.0586], ["N", 0.0, 0.5, 0.0728], ["N", 0.1667, 0.8333, 0.0728], ["N", 0.0, 0.0, 0.0728], ["N", 0.1667, 0.3333, 0.0728], ["N", 0.3333, 0.6667, 0.0728], ["N", 0.3333, 0.1667, 0.0728], ["N", 0.5, 0.5, 0.0728], ["N", 0.6667, 0.8333, 0.0728], ["N", 0.5, 0.0, 0.0728], ["N", 0.6667, 0.3333, 0.0728], ["N", 0.8333, 0.6667, 0.0728], ["N", 0.8333, 0.1667, 0.0728], ["Ga", 0.0, 0.5, 0.1168], ["Ga", 0.1667, 0.8333, 0.1168], ["Ga", 0.0, 0.0, 0.1168], ["Ga", 0.1667, 0.3333, 0.1168], ["Ga", 0.3333, 0.6667, 0.1168], ["Ga", 0.3333, 0.1667, 0.1168], ["Ga", 0.5, 0.5, 0.1168], ["Ga", 0.6667, 0.8333, 0.1168], ["Ga", 0.5, 0.0, 0.1168], ["Ga", 0.6667, 0.3333, 0.1168], ["Ga", 0.8333, 0.6667, 0.1168], ["Ga", 0.8333, 0.1667, 0.1168], ["N", 0.1667, 0.6667, 0.1312], ["N", 0.3333, 1.0, 0.1312], ["N", 0.1667, 0.1667, 0.1312], ["N", 0.3333, 0.5, 0.1312], ["N", 0.5, 0.8333, 0.1312], ["N", 0.5, 0.3333, 0.1312], ["N", 0.6667, 0.6667, 0.1312], ["N", 0.8333, 1.0, 0.1312], ["N", 0.6667, 0.1667, 0.1312], ["N", 0.8333, 0.5, 0.1312], ["N", 0.0, 0.8333, 0.1312], ["N", 1.0, 0.3333, 0.1312], ["Ga", 0.1667, 0.6667, 0.1752], ["Ga", 0.3333, 1.0, 0.1752], ["Ga", 0.1667, 0.1667, 0.1752], ["Ga", 0.3333, 0.5, 0.1752], ["Ga", 0.5, 0.8333, 0.1752], ["Ga", 0.5, 0.3333, 0.1752], ["Ga", 0.6667, 0.6667, 0.1752], ["Ga", 0.8333, 1.0, 0.1752], ["Ga", 0.6667, 0.1667, 0.1752], ["Ga", 0.8333, 0.5, 0.1752], ["Ga", 0.0, 0.8333, 0.1752], ["Ga", 1.0, 0.3333, 0.1752], ["N", 0.0, 0.5, 0.1896], ["N", 0.1667, 0.8333, 0.1896], ["N", 0.0, 0.0, 0.1896], ["N", 0.1667, 0.3333, 0.1896], ["N", 0.3333, 0.6667, 0.1896], ["N", 0.3333, 0.1667, 0.1896], ["N", 0.5, 0.5, 0.1896], ["N", 0.6667, 0.8333, 0.1896], ["N", 0.5, 0.0, 0.1896], ["N", 0.6667, 0.3333, 0.1896], ["N", 0.8333, 0.6667, 0.1896], ["N", 0.8333, 0.1667, 0.1896], ["Ga", 0.0, 0.5, 0.2336], ["Ga", 0.1667, 0.8333, 0.2336], ["Ga", 0.0, 0.0, 0.2336], ["Ga", 0.1667, 0.3333, 0.2336], ["Ga", 0.3333, 0.6667, 0.2336], ["Ga", 0.3333, 0.1667, 0.2336], ["Ga", 0.5, 0.5, 0.2336], ["Ga", 0.6667, 0.8333, 0.2336], ["Ga", 0.5, 0.0, 0.2336], ["Ga", 0.6667, 0.3333, 0.2336], ["Ga", 0.8333, 0.6667, 0.2336], ["Ga", 0.8333, 0.1667, 0.2336], ["N", 0.1667, 0.6667, 0.248], ["N", 0.3333, 1.0, 0.248], ["N", 0.1667, 0.1667, 0.248], ["N", 0.3333, 0.5, 0.248], ["N", 0.5, 0.8333, 0.248], ["N", 0.5, 0.3333, 0.248], ["N", 0.6667, 0.6667, 0.248], ["N", 0.8333, 1.0, 0.248], ["N", 0.6667, 0.1667, 0.248], ["N", 0.8333, 0.5, 0.248], ["N", 0.0, 0.8333, 0.248], ["N", 1.0, 0.3333, 0.248], ["H", 0.3333, 1.0, 0.271], ["H", 0.1667, 0.1667, 0.271], ["H", 0.3333, 0.5, 0.271], ["H", 0.5, 0.8333, 0.271], ["H", 0.6667, 0.6667, 0.271], ["H", 0.6667, 0.1667, 0.271], ["H", 0.8333, 0.5, 0.271], ["H", 0.0, 0.8333, 0.271], ["H", 1.0, 0.3333, 0.271], ["Hf", 0.3438, 0.4272, 0.9261], ["Ti", 0.0387, 0.4852, 0.8131], ["N", 0.5475, 0.2963, 0.7961], ["N", 0.834, 0.6461, 0.6736], ["Hf", 0.1465, 0.0196, 0.9277], ["Ti", 0.7276, 0.735, 0.8151], ["O", 0.4797, 0.8744, 0.9007], ["N", 0.6711, 0.4878, 0.7279], ["O", 0.6312, 0.2035, 0.9017], ["Ti", 0.471, 0.7019, 0.758], ["N", 0.7899, 0.9278, 0.8152], ["Ti", 0.5308, 0.7561, 0.8761], ["O", 0.5021, 0.6179, 0.9076], ["N", 0.977, 0.4244, 0.8522], ["N", 0.8627, 0.3307, 0.7241], ["O", 0.1868, 0.1943, 0.7925], ["O", 0.0701, 0.4213, 0.7727], ["O", 0.3481, 0.704, 0.9588], ["Ti", 0.7106, 0.4155, 0.8146], ["O", 0.3104, 0.8855, 0.8564], ["Hf", 0.8777, 0.6762, 0.7596], ["O", 0.8116, 0.0531, 0.7206], ["O", 0.1566, 0.6585, 0.8293], ["O", 0.7137, 0.1639, 0.8524], ["O", 0.0194, 0.0629, 0.6705], ["N", 0.403, 0.4843, 0.7827], ["O", 0.0072, 0.0262, 0.8941], ["O", 0.512, 0.4917, 0.6736], ["O", 0.9075, 0.4644, 0.9089], ["Hf", 0.5158, 0.2068, 0.9366], ["O", 0.6641, 0.8128, 0.6731], ["O", 0.8419, 0.3693, 0.798], ["O", 0.5264, 0.6396, 0.7223], ["N", 0.5947, 0.6531, 0.8457], ["Hf", 0.32, 0.9767, 0.6956], ["O", 0.9619, 0.4347, 0.672], ["N", 0.3596, 0.6524, 0.8541], ["O", 0.6809, 0.8078, 0.9582], ["O", 0.6615, 0.3398, 0.9617], ["Ti", 0.8455, 0.4639, 0.7008], ["O", 0.7391, 0.8973, 0.8786], ["O", 0.1273, 0.0002, 0.7165], ["Hf", 0.9493, 0.2522, 0.6944], ["O", 0.6117, 0.7476, 0.781], ["O", 0.0263, 0.0099, 0.9591], ["Ti", 0.6064, 0.5178, 0.8749], ["O", 0.0198, 0.8211, 0.9078], ["O", 0.9625, 0.1403, 0.8399], ["O", 0.2628, 0.5644, 0.732], ["O", 0.6561, 0.1107, 0.7723], ["Ti", 0.9877, 0.0309, 0.8078], ["Hf", 0.1646, 0.6611, 0.7498], ["Hf", 0.5092, 0.0424, 0.8725], ["O", 0.495, 0.3644, 0.9101], ["O", 0.2297, 0.2282, 0.9089], ["Hf", 0.3453, 0.5121, 0.6983], ["O", 0.329, 0.1707, 0.9578], ["O", 0.8709, 0.7677, 0.8473], ["O", 0.1006, 0.9592, 0.8167], ["O", 0.6713, 0.3437, 0.6735], ["Ti", 0.7608, 0.0161, 0.8464], ["N", 0.724, 0.5709, 0.7918], ["O", 0.8623, 0.211, 0.9607], ["Hf", 0.993, 0.3538, 0.9356], ["O", 0.3388, 0.7334, 0.7803], ["N", 0.4487, 0.2211, 0.7752], ["Ti", 0.2072, 0.3655, 0.7834], ["O", 0.0148, 0.5258, 0.9611], ["O", 0.0216, 0.6403, 0.7802], ["O", 0.0733, 0.2105, 0.7228], ["O", 0.5226, 0.8825, 0.7342], ["O", 0.2131, 0.1643, 0.8529], ["N", 0.4131, 0.4083, 0.8593], ["Ti", 0.3484, 0.8099, 0.8266], ["Hf", 0.2948, 0.1065, 0.8145], ["O", 0.4966, 0.5095, 0.96], ["Ti", 0.6584, 0.657, 0.941], ["Hf", 0.9764, 0.6477, 0.9318], ["Ti", 0.8024, 0.3379, 0.8753], ["O", 0.2724, 0.8641, 0.7347], ["O", 0.4783, 0.969, 0.6726], ["Hf", 0.4633, 0.0174, 0.7604], ["O", 0.9325, 0.8722, 0.7739], ["N", 0.9902, 0.6412, 0.7212], ["Hf", 0.6349, 0.9478, 0.696], ["O", 0.8221, 0.6528, 0.959], ["O", 0.4409, 0.1578, 0.8498], ["Ti", 0.5422, 0.4346, 0.7688], ["O", 0.1776, 0.3707, 0.9567], ["O", 0.3621, 0.9677, 0.8002], ["N", 0.8453, 0.7923, 0.7206], ["O", 0.3453, 0.3304, 0.717], ["Ti", 0.1816, 0.1684, 0.6941], ["O", 0.3485, 0.0491, 0.9067], ["O", 0.7813, 0.125, 0.6691], ["Ti", 0.687, 0.645, 0.7014], ["Hf", 0.9503, 0.0006, 0.7384], ["Ti", 0.3676, 0.2344, 0.8767], ["Hf", 0.5104, 0.3138, 0.7012], ["Ti", 0.9851, 0.7758, 0.6963], ["O", 0.1867, 0.4362, 0.8984], ["Hf", 0.0761, 0.2201, 0.8776], ["O", 0.1531, 0.8375, 0.6708], ["O", 0.4794, 0.0184, 0.9583], ["O", 0.4773, 0.1303, 0.7212], ["Ti", 0.406, 0.5283, 0.831], ["O", 0.1682, 0.6915, 0.9089], ["O", 0.17, 0.3404, 0.6732], ["Hf", 0.8531, 0.2424, 0.7656], ["O", 0.1876, 0.4229, 0.8211], ["O", 0.9412, 0.1214, 0.7741], ["N", 0.3355, 0.1574, 0.6737], ["O", 0.7509, 0.6603, 0.9039], ["Hf", 0.34, 0.8407, 0.934], ["O", 0.1621, 0.8379, 0.956], ["O", 0.923, 0.2314, 0.8986], ["N", 0.7064, 0.4307, 0.8584], ["Hf", 0.1609, 0.5811, 0.8729], ["O", 0.5481, 0.9095, 0.8429], ["O", 0.3454, 0.6484, 0.6709], ["Ti", 0.8813, 0.8341, 0.8834]]}, "definitions": "The barrier for holes is the channel's valence edge less the insulator's, and that for electrons is the insulator's conduction edge less the channel's. By our own rule, the glass's valence edge passes over one filled level for every 20 anions, which in oxides usually puts it 0.2 to 0.7 eV under the highest, and with nitrogen can put it further. Its conduction edge passes over up to as many empty levels that are spread over fewer than ten atoms.", "run_times": ["r²SCAN and HSE06 on the channel's crystal (4 atoms): 11 s on 16 vCPUs (Intel Xeon).", "melt, quench and vibrations of the glass with PET-MAD, 6 runs (107 atoms): 1,925 to 3,617 s each on 4 vCPUs (AMD EPYC).", "r²SCAN relaxation of the glass in the DFT code, 6 runs (107 atoms): 217 to 420 s each on 16 vCPUs (AMD EPYC).", "levels of the glass in the DFT code, once with HSE06 and twice with dielectric-dependent PBE0, 6 runs (107 atoms): 442 to 1,060 s each on 16 vCPUs (AMD EPYC, Intel Xeon).", "melt and quench of the insulator on the channel with PET-MAD, 10 runs (289 atoms): 718 to 3,308 s each on 16 vCPUs (AMD EPYC, Intel Xeon).", "r²SCAN relaxation of the stack in the DFT code, 10 runs (379 atoms): 534 to 1,065 s each on 16 vCPUs (AMD EPYC, Intel Xeon)."]}